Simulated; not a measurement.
{"formula": "Mg2ZrNi", "space_group": "P4mm", "property": "magnetic moments under pressure", "method": {"name": "r²SCAN, from cells of slightly less and more volume with the shape and atoms relaxed, at 0 K", "program": "dft", "known_error": "In our tests of r²SCAN on three strongly magnetic metals, the net moment's fall with pressure was within 12% of the measured one in two of them, but three times too small in YFe₂, and in 29 crystals whose d ln m/d ln V was 1 or more, another meta-GGA found no magnetic order in half, and typically differed by a factor of two in the rest."}, "caution": "The crystal's structure or ground state is in some doubt; see the notes after the results.", "values": {"log_moment_slope_with_log_volume": -1.38, "hydrostatic_bulk_modulus_GPa": 61.1}, "structure": {"cell": {"a": 3.108, "c": 7.824}, "sites": [["Mg", "1a", 0, 0, 0], ["Mg", "1b", 0.5, 0.5, 0.2941], ["Zr", "1a", 0, 0, 0.6006], ["Ni", "1b", 0.5, 0.5, 0.7961]], "relaxed_in": "r²SCAN", "starting_structure": "a calculated one from the Alexandria database"}, "ground_state": {"method": "r²SCAN", "program": "dft", "energy_above_hull_meV_per_atom": 109, "magnetic_order": "ferromagnetic", "kind_of_order_is_decided_in_this_method": false}, "notes_on_the_results": {"notes": ["With 2% less and more volume (steps of 0.02 in ln V), and the shape and atoms relaxed, in the same magnetic order, the pressure changes by +1.28 and −1.17 GPa, which is a bulk modulus of 61.1 GPa. Each 1% of volume changes a by 0.21% and c by 0.57%.", "The integral of the spin density's size, which is 0.12 μB per atom, changes by +2.51% when squeezed and by −2.99% when stretched, so d ln m/d ln V is −1.38. The net moment changes by +0.009 and −0.010 μB per formula unit.", "The remaining notes are on the crystal's structure and ground state.", "The magnetic order is undecided, since the lowest states are too close to rank with confidence. DFT often gives a metal weak moments that the real one lacks, so this one's may not be real."]}, "run_times": {"this_property": ["r²SCAN relaxation in a fixed cell, 7 runs (4 atoms, 2,700 k-points, spin-polarised): from 11 s (2 steps) to 75 s (4 steps) on 16 vCPUs, summing to 4.0 min."]}}